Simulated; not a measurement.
{"material": "amorphous SiO₂/largely crystalline HfO₂ with an oxide layer of 75% V and 25% Sn", "family": "dipole layers between amorphous silica and largely crystalline hafnia", "design": {"dopant": "Sn", "codopant": "V", "share": 75}, "added_cations_1e14_per_cm2": {"Sn": 1.81, "V": 5.44}, "method": "Learned potentials made this structure. NEP89 quenched the two films, and PET-MAD relaxed them, and then, with every mass set to 25 u, melted the middle of the stack at 5000 K, held it at 3200 K for 4.5 ps, cooled it to 1400 K in 9 ps and then to 100 K, and relaxed it. r²SCAN at 500 eV (PAW, Γ point, dipole correction) then relaxed it for up to 12 steps, towards 0.12 eV/Å. Atoms tagged 0 stayed where the potentials put them, and those tagged 2 moved as one body. The undoped stacks' and crystalline oxides' values were calculated beforehand in the DFT code, with the same PAW files. A threshold shift is the vacuum step of a blank, which is the same stack with a layer of HfO₂, less this stack's.", "check_against_measurements": "This method missed its check: for six elements, differences between mean shifts were 0.32 V off, where 0.25 was allowed and predicting no change gives 0.44. That supports a large change's direction, and not its size. The other quantities are unchecked. No measured shift was compared for Sn. No measured shift was compared for V.", "limits": "There is no silicon channel, gate metal or fixed charge, and the layer was put at the interface by hand. The potentials have no explicit long-range electrostatics. PET-MAD's energies favour large dipoles more than r²SCAN's do, so it probably exaggerates differences between layers. The slab's free faces can set its gap. The melt's height is fixed by an assumed volume for each oxide, which the added thickness mostly repeats.", "note": "This is one small glass. Its step scatters from glass to glass by 0.6 to 1.2 V, depending on the layer, so only the mean of many is a prediction. A state's shares are as the DFT code divides it among the atoms, and another division would give other shares.", "zero_of_the_shifts": "The blank only adds HfO₂ to HfO₂, which should shift nothing, yet its vacuum step lies 0.26 ± 0.05 V from that of the stack with no layer, for an unknown cause. So the zero of these shifts is unsure by about that much, and those from the blank were mostly more negative than the measured ones. This layer's mean shift is negative from the blank and positive from the stack with no layer, so the calculation doesn't show which way it moves a threshold.", "threshold_shift_of_all_cells_V": {"mean": -0.144, "standard_error": 0.078, "cells": 119, "mean_from_the_stack_with_no_layer": 0.134}, "r2SCAN": {"vacuum_step_hafnia_less_silica_eV": -1.022, "slab_gap_eV": 1.974, "highest_filled_state_shares": {"O": 0.95, "Si": 0.0, "Hf": 0.05, "V": 0.0, "Sn": 0.0}, "lowest_empty_state_shares": {"O": 0.25, "Si": 0.01, "Hf": 0.0, "V": 0.73, "Sn": 0.0}, "threshold_shift_V": -0.623, "largest_force_left_eV_per_angstrom": 0.095, "dopants": {"Sn": {"effective_coordination_number": 4.2, "oxygen_bond_angstrom": 1.983, "share_of_its_oxygens_on_Si": 0.67, "share_of_its_oxygens_on_Hf": 0.0}, "V": {"effective_coordination_number": 3.74, "oxygen_bond_angstrom": 1.714, "share_of_its_oxygens_on_Si": 0.19, "share_of_its_oxygens_on_Hf": 0.43}}, "Si_O_Si_bridges": 43, "oxygens_on_one_Si": 10, "O_O_bonds": 0}, "structure_from_the_learned_potentials": {"cell_angstrom": [10.5, 10.5, 30.0], "elements": "O O O O O O Si Si Si O O O Si O Si Si Si Si O O O O O Si O O O Si O O Si O O O Si O O O Si O O Si O O O O O Si Si O Si O O O O O Si O O Si O Si O Si Si Si O O Si O O O O Hf Hf O Hf Hf O O Hf O O O Hf O O O O O O O Hf O Hf O O O O O Hf Hf O O O Hf Hf Hf O Hf O Hf O O O Hf O Hf O O O O O Hf O O O O O Hf O O Hf O Hf O O O Hf O O Hf Hf O O O V O V V V O O O O O O O O O Sn O O V Sn V O O O O O", "tags": "110011000000110100011000011101011011011011000001000010111000010101010111122221121222212121222121212221222112111121121212212111122212111111112212111111111111111111111111111", "positions_angstrom": [[0.055, 7.652, 16.85], [3.19, 5.751, 11.003], [2.245, 6.961, 6.042], [9.739, 0.756, 5.255], [0.981, 1.822, 11.598], [7.727, 9.757, 13.437], [4.377, 3.445, 6.823], [8.325, 4.834, 6.603], [2.793, 5.748, 6.97], [3.972, 4.904, 6.191], [1.731, 2.239, 8.893], [9.006, 8.667, 5.583], [4.308, 0.034, 11.96], [2.746, 10.137, 11.784], [6.05, 4.673, 8.831], [8.127, 0.783, 13.683], [5.438, 9.182, 6.659], [8.047, 7.608, 6.38], [8.058, 1.578, 7.026], [3.421, 2.673, 10.828], [3.391, 8.101, 10.288], [2.16, 9.079, 7.792], [0.265, 2.458, 6.832], [9.608, 6.411, 8.614], [4.755, 3.789, 8.383], [7.114, 4.435, 10.055], [0.702, 5.698, 12.363], [0.438, 1.948, 13.142], [3.973, 8.956, 5.984], [7.013, 6.81, 11.551], [6.451, 1.424, 6.903], [7.19, 1.917, 13.02], [2.59, 3.911, 12.821], [10.213, 9.863, 7.462], [7.895, 5.57, 10.967], [1.248, 4.127, 10.508], [1.187, 9.284, 5.385], [5.371, 6.06, 9.502], [3.873, 2.932, 12.381], [9.506, 5.06, 7.716], [9.197, 6.119, 10.13], [1.993, 4.943, 11.689], [5.422, 9.258, 8.302], [1.712, 4.614, 7.442], [3.032, 2.526, 6.709], [6.487, 8.022, 6.253], [5.645, 2.652, 6.191], [3.865, 6.613, 9.786], [9.346, 2.083, 6.166], [3.34, 6.514, 8.282], [2.411, 8.58, 6.256], [6.914, 4.845, 7.45], [5.219, 9.317, 12.499], [8.411, 7.38, 7.989], [0.929, 9.341, 9.974], [8.589, 4.732, 12.176], [1.83, 2.611, 10.444], [0.404, 7.352, 8.385], [8.251, 6.157, 5.666], [1.647, 2.975, 7.464], [6.047, 0.08, 6.1], [2.133, 8.884, 10.996], [5.942, 1.275, 8.436], [9.898, 4.904, 13.094], [10.173, 9.781, 5.841], [5.87, 10.417, 9.367], [8.738, 3.546, 5.682], [4.784, 0.364, 10.452], [0.667, 8.96, 8.406], [5.121, 3.822, 12.879], [1.438, 8.047, 12.222], [4.241, 1.406, 12.891], [3.819, 6.395, 19.092], [2.072, 4.446, 23.213], [9.07, 4.44, 23.219], [0.321, 0.304, 22.921], [0.326, 7.029, 24.314], [7.386, 8.027, 20.652], [5.518, 9.428, 21.047], [7.324, 5.555, 22.934], [9.213, 0.049, 19.357], [7.324, 0.306, 22.928], [5.575, 5.886, 24.745], [0.305, 3.026, 22.73], [3.822, 1.776, 24.314], [0.418, 6.544, 19.144], [2.071, 0.636, 24.731], [5.164, 2.316, 15.805], [5.569, 3.074, 24.698], [8.974, 9.904, 17.088], [2.081, 8.329, 24.677], [3.84, 8.278, 22.725], [0.317, 1.778, 24.313], [0.358, 9.297, 19.1], [3.83, 7.031, 24.313], [2.134, 6.818, 20.974], [9.076, 8.327, 24.691], [9.134, 6.882, 20.917], [2.076, 5.89, 24.737], [2.064, 3.076, 24.68], [5.576, 9.691, 23.209], [0.404, 7.956, 20.649], [9.072, 0.631, 24.739], [3.825, 0.306, 22.919], [5.58, 8.328, 24.689], [7.323, 2.887, 20.639], [5.539, 10.486, 19.251], [5.575, 4.44, 23.222], [9.279, 8.097, 12.113], [3.85, 2.773, 20.542], [2.08, 4.094, 21.14], [5.785, 5.565, 19.153], [5.567, 0.631, 24.736], [8.918, 1.622, 20.658], [2.078, 9.364, 21.011], [7.32, 1.777, 24.321], [2.661, 3.064, 16.46], [9.071, 9.69, 23.212], [0.307, 1.291, 19.093], [9.079, 5.884, 24.743], [3.83, 3.027, 22.732], [7.415, 4.184, 19.177], [3.828, 5.553, 22.929], [1.984, 0.057, 19.156], [5.692, 1.614, 20.492], [0.031, 2.169, 16.403], [7.351, 9.53, 19.267], [9.063, 3.074, 24.696], [7.318, 3.024, 22.736], [2.074, 9.695, 23.205], [9.162, 9.424, 21.067], [0.322, 5.552, 22.928], [3.837, 7.954, 20.6], [7.352, 4.521, 14.991], [0.33, 2.703, 20.572], [9.094, 4.144, 21.102], [7.158, 9.823, 10.189], [5.63, 6.924, 20.763], [2.049, 5.352, 19.516], [5.477, 4.188, 20.925], [0.32, 8.277, 22.728], [7.328, 7.031, 24.32], [9.159, 5.433, 19.405], [7.33, 8.276, 22.73], [4.222, 1.491, 18.441], [0.314, 4.083, 19.18], [7.532, 0.453, 16.871], [8.856, 5.327, 17.234], [10.468, 7.62, 13.099], [9.544, 8.484, 16.007], [7.678, 5.805, 16.179], [6.075, 10.21, 17.059], [5.201, 4.06, 17.698], [10.399, 8.743, 14.442], [9.714, 6.175, 14.088], [1.96, 0.408, 17.08], [1.537, 1.494, 14.249], [6.292, 6.072, 17.015], [7.476, 6.714, 19.114], [8.134, 7.542, 15.743], [7.052, 8.762, 11.872], [2.254, 1.532, 20.582], [3.195, 3.735, 18.952], [1.506, 1.724, 16.05], [6.238, 3.061, 14.304], [4.223, 2.817, 17.249], [10.391, 3.449, 13.523], [7.834, 1.166, 15.29], [9.67, 0.961, 13.279], [3.822, 9.411, 19.087], [7.668, 1.412, 18.25]]}, "structure_after_r2SCAN": {"cell_angstrom": [10.5, 10.5, 30.0], "elements": "O O O O O O Si Si Si O O O Si O Si Si Si Si O O O O O Si O O O Si O O Si O O O Si O O O Si O O Si O O O O O Si Si O Si O O O O O Si O O Si O Si O Si Si Si O O Si O O O O Hf Hf O Hf Hf O O Hf O O O Hf O O O O O O O Hf O Hf O O O O O Hf Hf O O O Hf Hf Hf O Hf O Hf O O O Hf O Hf O O O O O Hf O O O O O Hf O O Hf O Hf O O O Hf O O Hf Hf O O O V O V V V O O O O O O O O O Sn O O V Sn V O O O O O", "tags": "110011000000110100011000011101011011011011000001000010111000010101010111122221121222212121222121212221222112111121121212212111122212111111112212111111111111111111111111111", "positions_angstrom": [[0.354, 7.49, 16.676], [3.243, 5.785, 11.011], [2.245, 6.961, 6.042], [9.739, 0.756, 5.255], [1.11, 1.795, 11.549], [7.839, 9.661, 13.418], [4.377, 3.445, 6.823], [8.325, 4.834, 6.603], [2.793, 5.748, 6.97], [3.972, 4.904, 6.191], [1.731, 2.239, 8.893], [9.006, 8.667, 5.583], [4.338, -0.004, 11.959], [2.777, 10.068, 11.841], [6.05, 4.673, 8.831], [8.303, 0.684, 13.581], [5.438, 9.182, 6.659], [8.047, 7.608, 6.38], [8.058, 1.578, 7.026], [3.516, 2.704, 10.78], [3.442, 8.129, 10.245], [2.16, 9.079, 7.792], [0.265, 2.458, 6.832], [9.608, 6.411, 8.614], [4.755, 3.789, 8.383], [7.109, 4.41, 10.047], [0.749, 5.613, 12.403], [0.562, 1.856, 13.084], [3.973, 8.956, 5.984], [7.051, 6.757, 11.577], [6.451, 1.424, 6.903], [7.341, 1.77, 12.881], [2.726, 3.911, 12.811], [10.213, 9.863, 7.462], [7.921, 5.52, 10.957], [1.337, 4.137, 10.514], [1.187, 9.284, 5.385], [5.399, 6.078, 9.479], [3.986, 2.922, 12.333], [9.506, 5.06, 7.716], [9.207, 6.1, 10.122], [2.08, 4.938, 11.705], [5.422, 9.258, 8.302], [1.712, 4.614, 7.442], [3.032, 2.526, 6.709], [6.487, 8.022, 6.253], [5.645, 2.652, 6.191], [3.896, 6.631, 9.773], [9.346, 2.083, 6.166], [3.34, 6.514, 8.282], [2.411, 8.58, 6.256], [6.914, 4.845, 7.45], [5.285, 9.301, 12.487], [8.411, 7.38, 7.989], [0.957, 9.356, 9.966], [8.657, 4.626, 12.094], [1.922, 2.626, 10.422], [0.404, 7.352, 8.385], [8.251, 6.157, 5.666], [1.647, 2.975, 7.464], [6.047, 0.08, 6.1], [2.169, 8.869, 10.966], [5.942, 1.275, 8.436], [9.92, 4.783, 13.079], [10.173, 9.781, 5.841], [5.87, 10.413, 9.364], [8.738, 3.546, 5.682], [4.759, 0.328, 10.434], [0.667, 8.96, 8.406], [5.281, 3.776, 12.774], [1.496, 7.909, 12.1], [4.303, 1.391, 12.845], [4.357, 6.108, 18.862], [2.622, 4.138, 22.973], [9.619, 4.132, 22.98], [0.87, -0.004, 22.682], [0.876, 6.721, 24.075], [7.921, 7.746, 20.405], [6.058, 9.13, 20.813], [7.874, 5.247, 22.695], [9.748, -0.202, 19.17], [7.874, -0.002, 22.689], [6.125, 5.578, 24.506], [0.855, 2.718, 22.491], [4.372, 1.468, 24.074], [0.961, 6.299, 18.872], [2.62, 0.328, 24.492], [5.428, 2.158, 15.594], [6.119, 2.766, 24.459], [9.43, 9.866, 16.921], [2.631, 8.021, 24.438], [4.39, 7.97, 22.486], [0.867, 1.47, 24.074], [0.89, 9.053, 18.866], [4.38, 6.723, 24.074], [2.662, 6.54, 20.734], [9.626, 8.018, 24.452], [9.673, 6.591, 20.66], [2.626, 5.581, 24.498], [2.614, 2.768, 24.441], [6.126, 9.383, 22.97], [0.937, 7.689, 20.399], [9.622, 0.323, 24.499], [4.375, -0.002, 22.68], [6.13, 8.02, 24.449], [7.86, 2.59, 20.378], [6.06, 10.223, 19.062], [6.125, 4.132, 22.982], [9.342, 8.02, 12.026], [4.379, 2.499, 20.339], [2.621, 3.823, 20.894], [6.328, 5.277, 18.945], [6.117, 0.323, 24.497], [9.456, 1.338, 20.483], [2.619, 9.08, 20.771], [7.87, 1.469, 24.082], [3.022, 2.891, 16.347], [9.621, 9.382, 22.972], [0.845, 1.033, 18.926], [9.629, 5.576, 24.503], [4.38, 2.719, 22.493], [7.982, 3.942, 18.963], [4.378, 5.245, 22.69], [2.53, -0.191, 18.94], [6.184, 1.334, 20.301], [0.388, 2.045, 16.429], [7.883, 9.282, 19.046], [9.613, 2.766, 24.457], [7.868, 2.716, 22.496], [2.624, 9.387, 22.966], [9.707, 9.123, 20.833], [0.872, 5.244, 22.689], [4.373, 7.662, 20.361], [7.704, 4.373, 14.716], [0.861, 2.457, 20.356], [9.645, 3.856, 20.853], [7.159, 9.815, 10.187], [6.17, 6.635, 20.54], [2.57, 5.101, 19.271], [6.028, 3.896, 20.692], [0.87, 7.969, 22.489], [7.878, 6.723, 24.081], [9.696, 5.171, 19.148], [7.88, 7.967, 22.491], [4.636, 1.18, 18.261], [0.845, 3.828, 18.941], [7.984, 0.42, 16.751], [9.278, 5.12, 16.94], [10.531, 7.5, 12.985], [9.813, 8.362, 15.909], [8.078, 5.636, 15.941], [6.581, 10.085, 16.878], [5.792, 3.62, 17.636], [10.55, 8.638, 14.292], [9.696, 6.075, 14.042], [2.362, 0.232, 16.865], [1.692, 1.424, 14.154], [6.695, 5.754, 16.82], [8.0, 6.463, 18.857], [8.366, 7.477, 15.747], [7.098, 8.722, 11.852], [2.804, 1.256, 20.382], [3.694, 3.456, 18.717], [1.834, 1.597, 15.954], [6.453, 2.986, 14.133], [4.605, 2.569, 17.149], [10.456, 3.335, 13.481], [8.172, 1.169, 15.177], [9.836, 0.811, 13.13], [4.358, 9.124, 18.856], [8.067, 1.275, 18.209]]}, "run_times": ["melt and quench of 2 cells with the learned potential PET-MAD, 64 runs (171 atoms): 2,137 to 6,844 s each on 4 vCPUs (AMD EPYC, Intel Xeon).", "r²SCAN relaxation, 128 runs (171 atoms): 112 to 1,856 s each on 16 vCPUs (AMD EPYC, Intel Xeon).", "HSE06 single point, 4 runs (171 atoms): 634 to 1,281 s each on 16 vCPUs (AMD EPYC, Intel Xeon)."]}